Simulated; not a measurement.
{"series": "Ions by the loss of O from MO2Me, in the gas", "what_changes": "the central atom, M", "about": "These values are gathered from the members' own records, and the series may have further members that aren't given here. A pair of members is compared in the methods that have both. The methods disagree on it if two put it in opposite orders, each by more than any stated margin, and it's otherwise too close to tell if one is within that margin. Signs are counted likewise. A percentage is null where the mean size is within the margin. Agreement between methods doesn't show that they're right.", "quantities": [{"quantity": "the threshold at 0 K of dissociative attachment, with the electron on what is lost, in eV", "methods_and_checks": ["A threshold is the least energy that an electron has to bring for the parts at rest, with no barrier or resonance calculated, and a negative one means that the step gives out energy. Single points in PySCF, in a triple-zeta basis with diffuse functions (quadruple zeta for CCSD(T)), on ωB97X-D3(BJ) structures, with a shared spin–orbit shift and, unless the value is vertical, zero-point energy. A member may never have been made. Each ion has the lowest form that any start reached. Other isomers weren't searched for, and may lie lower. Thresholds of attachment aren't checked against measurements."], "members": [{"member": "e⁻ + MoO2Me → Mo(O)Me + O⁻", "ωB97M-V": 4.89, "PBE0-D3(BJ)": 4.96, "r²SCAN-D4": 5.27, "B2GP-PLYP-D3(BJ)": 5.41, "CCSD(T)": 5.24}, {"member": "e⁻ + WO2Me → W(O)Me + O⁻", "ωB97M-V": 5.85, "PBE0-D3(BJ)": 5.9, "r²SCAN-D4": 6.18, "B2GP-PLYP-D3(BJ)": 6.28, "CCSD(T)": 6.06}, {"member": "e⁻ + ReO2Me → Re(O)Me + O⁻", "ωB97M-V": 5.22, "PBE0-D3(BJ)": 5.36, "r²SCAN-D4": 5.62, "B2GP-PLYP-D3(BJ)": 5.68, "CCSD(T)": 5.5}], "agreement": {"margin": 0.05, "all methods": {"on_each_member's_sign": {"agree": 3, "disagree": 0}, "on_each_pair's_order": {"agree": 3, "disagree": 0}}, "PBE0-D3(BJ) against ωB97M-V": {"on_each_member's_sign": {"agree": 3, "disagree": 0}, "on_each_pair's_order": {"agree": 3, "disagree": 0}, "mean_difference": 0.0867, "mean_absolute_difference_as_percent_of_the_mean_size": 1.6, "mean_absolute_difference_in_changes_between_members_as_percent_of_their_mean_size": 9.4}, "r²SCAN-D4 against ωB97M-V": {"on_each_member's_sign": {"agree": 3, "disagree": 0}, "on_each_pair's_order": {"agree": 3, "disagree": 0}, "mean_difference": 0.37, "mean_absolute_difference_as_percent_of_the_mean_size": 7.0, "mean_absolute_difference_in_changes_between_members_as_percent_of_their_mean_size": 7.3}, "B2GP-PLYP-D3(BJ) against ωB97M-V": {"on_each_member's_sign": {"agree": 3, "disagree": 0}, "on_each_pair's_order": {"agree": 3, "disagree": 0}, "mean_difference": 0.47, "mean_absolute_difference_as_percent_of_the_mean_size": 8.8, "mean_absolute_difference_in_changes_between_members_as_percent_of_their_mean_size": 9.4}, "CCSD(T) against ωB97M-V": {"on_each_member's_sign": {"agree": 3, "disagree": 0}, "on_each_pair's_order": {"agree": 3, "disagree": 0}, "mean_difference": 0.28, "mean_absolute_difference_as_percent_of_the_mean_size": 5.3, "mean_absolute_difference_in_changes_between_members_as_percent_of_their_mean_size": 14.6}}}, {"quantity": "the threshold at 0 K of dissociative ionisation, in eV", "methods_and_checks": ["A threshold is the least energy that an electron has to bring for the parts at rest, with no barrier or resonance calculated, and a negative one means that the step gives out energy. Single points in PySCF, in a triple-zeta basis with diffuse functions (quadruple zeta for CCSD(T)), on ωB97X-D3(BJ) structures, with a shared spin–orbit shift and, unless the value is vertical, zero-point energy. A member may never have been made. Each ion has the lowest form that any start reached. Other isomers weren't searched for, and may lie lower. The check that follows covers only the members that are marked as within it. On 16 measured thresholds of dissociative ionisation (of halomethanes, three hydrides and three carbonyls), ωB97M-V is off by a mean of 0.25 eV (2.1%), which passes the limit of 3% that was set beforehand, as do its trends."], "members": [{"member": "e⁻ + MoO2Me → Mo(O)Me⁺ + O + 2 e⁻", "note": "CCSD(T) is unsure, since its triples move it by 0.66 eV for this value.", "ωB97M-V": 13.88, "PBE0-D3(BJ)": 13.89, "r²SCAN-D4": 14.35, "B2GP-PLYP-D3(BJ)": 14.21, "CCSD(T)": 14.16}, {"member": "e⁻ + WO2Me → W(O)Me⁺ + O + 2 e⁻", "ωB97M-V": 14.88, "PBE0-D3(BJ)": 14.79, "r²SCAN-D4": 15.14, "B2GP-PLYP-D3(BJ)": 15.02, "CCSD(T)": 14.94}, {"member": "e⁻ + ReO2Me → Re(O)Me⁺ + O + 2 e⁻", "note": "CCSD(T) is unsure, since its triples move it by 0.73 eV for this value. The doublet of Re(O)Me⁺ lies too close to its quartet to be sure of its spin.", "ωB97M-V": 15.12, "PBE0-D3(BJ)": 14.93, "r²SCAN-D4": 15.29, "B2GP-PLYP-D3(BJ)": 15.54, "CCSD(T)": 15.25}], "agreement": {"margin": 0.05, "all methods": {"on_each_member's_sign": {"agree": 3, "disagree": 0}, "on_each_pair's_order": {"agree": 3, "disagree": 0}}, "PBE0-D3(BJ) against ωB97M-V": {"on_each_member's_sign": {"agree": 3, "disagree": 0}, "on_each_pair's_order": {"agree": 3, "disagree": 0}, "mean_difference": -0.09, "mean_absolute_difference_as_percent_of_the_mean_size": 0.7, "mean_absolute_difference_in_changes_between_members_as_percent_of_their_mean_size": 16.1}, "r²SCAN-D4 against ωB97M-V": {"on_each_member's_sign": {"agree": 3, "disagree": 0}, "on_each_pair's_order": {"agree": 3, "disagree": 0}, "mean_difference": 0.3, "mean_absolute_difference_as_percent_of_the_mean_size": 2.1, "mean_absolute_difference_in_changes_between_members_as_percent_of_their_mean_size": 24.2}, "B2GP-PLYP-D3(BJ) against ωB97M-V": {"on_each_member's_sign": {"agree": 3, "disagree": 0}, "on_each_pair's_order": {"agree": 3, "disagree": 0}, "mean_difference": 0.297, "mean_absolute_difference_as_percent_of_the_mean_size": 2.0, "mean_absolute_difference_in_changes_between_members_as_percent_of_their_mean_size": 22.6}, "CCSD(T) against ωB97M-V": {"on_each_member's_sign": {"agree": 3, "disagree": 0}, "on_each_pair's_order": {"agree": 3, "disagree": 0}, "mean_difference": 0.157, "mean_absolute_difference_as_percent_of_the_mean_size": 1.1, "mean_absolute_difference_in_changes_between_members_as_percent_of_their_mean_size": 17.7}}}, {"quantity": "the threshold at 0 K of dissociative attachment, with the electron on what remains, in eV", "methods_and_checks": ["A threshold is the least energy that an electron has to bring for the parts at rest, with no barrier or resonance calculated, and a negative one means that the step gives out energy. Single points in PySCF, in a triple-zeta basis with diffuse functions (quadruple zeta for CCSD(T)), on ωB97X-D3(BJ) structures, with a shared spin–orbit shift and, unless the value is vertical, zero-point energy. A member may never have been made. Each ion has the lowest form that any start reached. Other isomers weren't searched for, and may lie lower. Thresholds of attachment aren't checked against measurements."], "members": [{"member": "e⁻ + MoO2Me → Mo(O)Me⁻ + O", "note": "The methods disagree on the spin of Mo(O)Me⁻: the quintet is lower in PBE0-D3(BJ) and r²SCAN-D4, by up to 0.16 eV. The relaxed Mo(O)Me⁻ is taken as the triplet in every method. In the reference determinant of B2GP-PLYP-D3(BJ), Mo(O)Me⁻ is a mixture of spins (⟨S²⟩ is 2.21, against 2.00 for a pure triplet), which makes B2GP-PLYP-D3(BJ) less sure.", "ωB97M-V": 5.28, "PBE0-D3(BJ)": 5.45, "r²SCAN-D4": 5.89, "B2GP-PLYP-D3(BJ)": 5.81, "CCSD(T)": 5.49}, {"member": "e⁻ + WO2Me → W(O)Me⁻ + O", "ωB97M-V": 5.92, "PBE0-D3(BJ)": 6.09, "r²SCAN-D4": 6.54, "B2GP-PLYP-D3(BJ)": 6.33, "CCSD(T)": 6.03}, {"member": "e⁻ + ReO2Me → Re(O)Me⁻ + O", "note": "The methods disagree on the spin of Re(O)Me⁻: the doublet is lower in r²SCAN-D4 and B2GP-PLYP-D3(BJ), by up to 0.05 eV. The relaxed Re(O)Me⁻ is taken as the quartet in every method. CCSD(T) is unsure, since its triples move it by 0.61 eV for this value.", "ωB97M-V": 5.6, "PBE0-D3(BJ)": 5.71, "r²SCAN-D4": 6.14, "B2GP-PLYP-D3(BJ)": 6.11, "CCSD(T)": 5.81}], "agreement": {"margin": 0.05, "all methods": {"on_each_member's_sign": {"agree": 3, "disagree": 0}, "on_each_pair's_order": {"agree": 3, "disagree": 0}}, "PBE0-D3(BJ) against ωB97M-V": {"on_each_member's_sign": {"agree": 3, "disagree": 0}, "on_each_pair's_order": {"agree": 3, "disagree": 0}, "mean_difference": 0.15, "mean_absolute_difference_as_percent_of_the_mean_size": 2.7, "mean_absolute_difference_in_changes_between_members_as_percent_of_their_mean_size": 9.4}, "r²SCAN-D4 against ωB97M-V": {"on_each_member's_sign": {"agree": 3, "disagree": 0}, "on_each_pair's_order": {"agree": 3, "disagree": 0}, "mean_difference": 0.59, "mean_absolute_difference_as_percent_of_the_mean_size": 10.5, "mean_absolute_difference_in_changes_between_members_as_percent_of_their_mean_size": 12.5}, "B2GP-PLYP-D3(BJ) against ωB97M-V": {"on_each_member's_sign": {"agree": 3, "disagree": 0}, "on_each_pair's_order": {"agree": 3, "disagree": 0}, "mean_difference": 0.483, "mean_absolute_difference_as_percent_of_the_mean_size": 8.6, "mean_absolute_difference_in_changes_between_members_as_percent_of_their_mean_size": 18.7}, "CCSD(T) against ωB97M-V": {"on_each_member's_sign": {"agree": 3, "disagree": 0}, "on_each_pair's_order": {"agree": 3, "disagree": 0}, "mean_difference": 0.177, "mean_absolute_difference_as_percent_of_the_mean_size": 3.2, "mean_absolute_difference_in_changes_between_members_as_percent_of_their_mean_size": 15.6}}}]}